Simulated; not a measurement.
{"formula": "BaSrMgSb2", "space_group": "Cmc2_1", "property": "phonon spectrum", "method": {"name": "harmonic phonons by finite displacements in r²SCAN+rVV10", "program": "The DFT code for the forces and phonopy 4.13 for the interpolation, with our own scripts for the force constants and sums", "known_error": "In our tests of r²SCAN on insulators without moments, the highest optical frequency at Γ, without any longitudinal shift, was typically 1.3% from the measured one (91 crystals) and the entropy at 298 K 1.2% (62), with nine in ten within about 6 and 4%, but one soft polar mode was 30% too low."}, "notes": ["The force constants are from frozen waves at 6 distinct wavevectors, on a superlattice that is at least 9 Å across.", "The LO–TO splitting is from Born charges and ε∞ found by perturbation theory with r²SCAN.", "The optical frequencies at Γ are without the shift of the longitudinal modes.", "On a superlattice under 10 Å across the displacements may be off by 5% or more, since it has few of the long waves on which they rest.", "The sums over the modes are given whether or not the crystal survives to each temperature, and leave out anharmonicity and thermal expansion.", "An instability between the calculated wavevectors could be missed, as could a weak one to a uniform strain.", "The Debye temperature is that of a Debye spectrum with the same mean frequency, and can lie far from the usual one, which rests on the sound waves.", "The dispersion's lines are in the reciprocal axes of the conventional cell, and run from Γ up to the wave that doubles the primitive cell. A point with * is interpolated, which is least sure for the lowest branches, and can make a real mode imaginary. At ζ = 0 the longitudinal modes have their shift for that direction. On a superlattice under 10 Å across, a low mode with * can be off by half or more, as one was in our test of HfVGe.", "Wavevectors q are in the reciprocal axes of the conventional cell. After ≡ comes the shortest equivalent one.", "The values leave out spin–orbit coupling.", "The remaining notes are on the crystal's structure and ground state.", "Without spin–orbit coupling, a narrow gap in r²SCAN+rVV10 of a compound of Sb, Te, Hg or Tl can be too wide as well as too narrow.", "With spin–orbit coupling a gap in r²SCAN+rVV10 is usually too narrow, so it needn't be nearer the real one than the gap without."], "structure": {"cell": {"a": 4.859, "b": 18.619, "c": 7.819}, "sites": [["Ba", "4a", 0, 0.2013, 0], ["Sr", "4a", 0, 0.0248, 0.3027], ["Mg", "4a", 0, 0.4072, 0.1441], ["Sb", "4a", 0, 0.1652, 0.5544], ["Sb", "4a", 0, 0.4401, 0.5157]], "relaxed_in": "r²SCAN+rVV10", "starting_structure": "a calculated one, made by putting other elements into a structure from the Materials Project or the Crystallography Open Database and relaxing it with the learned potential PET-OMat"}, "values": {"has_imaginary_modes": false, "highest_frequency_cm-1": 264, "optical_frequencies_at_gamma_cm-1": [56, 59, 61, 62, 69, 73, 78, 88, 96, 96, 99, 105, 109, 110, 111, 113, 121, 127, 128, 136, 141, 167, 194, 233, 237, 247, 248], "highest_longitudinal_frequency_at_gamma_cm-1": 261, "frequencies_at_zone_boundary_cm-1": {"q = (1, 0, 1/2) ≡ (0, 1, 1/2)": [26, 26, 53, 53, 66, 66, 70, 70, 76, 76, 91, 91, 93, 93, 97, 97, 116, 116, 120, 120, 128, 128, 138, 138, 187, 187, 241, 241, 247, 247], "q = (1, 0, 0) ≡ (0, 1, 0)": [28, 41, 43, 47, 55, 62, 64, 71, 72, 74, 83, 93, 96, 96, 104, 110, 111, 113, 116, 122, 133, 136, 138, 144, 168, 191, 238, 242, 247, 247], "q = (0, 0, 1/2)": [28, 28, 45, 45, 46, 46, 79, 79, 82, 82, 88, 88, 94, 94, 102, 102, 114, 114, 122, 122, 128, 128, 136, 136, 190, 190, 240, 240, 247, 247], "q = (1/2, 1/2, 1/2)": [33, 33, 65, 65, 74, 74, 79, 79, 83, 83, 90, 90, 96, 96, 104, 104, 113, 113, 125, 125, 130, 130, 137, 137, 184, 184, 225, 225, 260, 260], "q = (1/2, 1/2, 0)": [50, 53, 56, 63, 68, 70, 75, 80, 81, 87, 88, 92, 98, 99, 105, 106, 113, 114, 121, 123, 124, 130, 130, 147, 175, 188, 217, 230, 255, 264]}, "dispersion_cm-1": {"(ζ, 0, 0)": {"ζ = 0": [0, 0, 0, 56, 59, 61, 61, 71, 73, 78, 88, 96, 98, 99, 105, 109, 110, 111, 113, 121, 127, 128, 141, 157, 167, 194, 233, 237, 248, 261], "ζ = 1/2*": [51, 53, 57, 62, 64, 73, 76, 81, 82, 84, 88, 92, 97, 101, 105, 106, 112, 115, 121, 123, 124, 130, 130, 147, 175, 188, 217, 230, 255, 264], "ζ = 1": [28, 41, 43, 47, 55, 62, 64, 71, 72, 74, 83, 93, 96, 96, 104, 110, 111, 113, 116, 122, 133, 136, 138, 144, 168, 191, 238, 242, 247, 247]}, "(0, ζ, 0)": {"ζ = 0": [0, 0, 0, 56, 59, 61, 62, 69, 73, 79, 88, 96, 96, 105, 105, 109, 110, 113, 121, 121, 127, 133, 136, 148, 167, 194, 237, 242, 247, 248], "ζ = 1/2*": [17, 24, 32, 50, 60, 62, 62, 68, 74, 78, 88, 91, 95, 103, 105, 109, 110, 113, 117, 122, 132, 134, 136, 146, 168, 193, 238, 242, 247, 248], "ζ = 1": [28, 41, 43, 47, 55, 62, 64, 71, 72, 74, 83, 93, 96, 96, 104, 110, 111, 113, 116, 122, 133, 136, 138, 144, 168, 191, 238, 242, 247, 247]}, "(0, 0, ζ)": {"ζ = 0": [0, 0, 0, 59, 59, 61, 62, 69, 74, 78, 88, 96, 99, 101, 105, 109, 110, 111, 113, 121, 128, 136, 136, 141, 184, 194, 233, 240, 247, 248], "ζ = 1/4*": [18, 25, 25, 51, 54, 56, 63, 72, 81, 85, 87, 95, 96, 99, 101, 104, 111, 115, 119, 121, 125, 134, 136, 138, 186, 193, 236, 240, 247, 248], "ζ = 1/2": [28, 28, 45, 45, 46, 46, 79, 79, 82, 82, 88, 88, 94, 94, 102, 102, 114, 114, 122, 122, 128, 128, 136, 136, 190, 190, 240, 240, 247, 247]}}, "density_of_states": {"bin_width_cm-1": 20, "percent_of_modes": [0, 5, 7, 15, 18, 18, 14, 3, 2, 5, 0, 6, 6, 1]}, "mean_frequency_cm-1": 118, "mean_frequency_by_element_cm-1": {"Ba": 74, "Sr": 112, "Mg": 208, "Sb": 98}, "debye_temperature_of_the_mean_frequency_K": 227, "widest_gap_cm-1": 23, "branch_groups": [{"branches": 24, "range_cm-1": [0, 157], "kinetic_energy_percent": {"Sb": 48, "Ba": 25, "Sr": 24}}, {"branches": 2, "range_cm-1": [167, 194], "kinetic_energy_percent": {"Mg": 81, "Sb": 10}}, {"branches": 4, "range_cm-1": [217, 264], "kinetic_energy_percent": {"Mg": 90}}], "zero_point_energy_meV_per_atom": 22.0, "vibrational_free_energy_meV_per_atom": {"50 K": 21, "100 K": 14, "200 K": -13, "298 K": -52, "600 K": -216, "1000 K": -492}, "vibrational_entropy_J_per_K_mol_atoms": {"50 K": 7.2, "100 K": 18.3, "200 K": 33.2, "298 K": 42.7, "600 K": 59.8, "1000 K": 72.5}, "isochoric_heat_capacity_J_per_K_mol_atoms": {"50 K": 12.0, "100 K": 19.4, "200 K": 23.2, "298 K": 24.1, "600 K": 24.7, "1000 K": 24.9}, "isochoric_specific_heat_at_298_K_J_per_g_K": 0.245, "mean_on_site_force_constant_N_per_m": {"Ba": 50, "Sr": 71, "Mg": 66, "Sb": 79}, "rms_displacement_along_one_axis_at_298_K_Å": {"Ba": 0.13, "Sr": 0.111, "Mg": 0.116, "Sb": 0.108}, "rms_displacement_along_one_axis_at_0_K_Å": {"Ba": 0.044, "Sr": 0.045, "Mg": 0.062, "Sb": 0.041}, "rms_displacement_by_axis_at_298_K_Å": {"Ba": {"a": 0.111, "b": 0.108, "c": 0.163}, "Sr": {"a": 0.102, "b": 0.128, "c": 0.1}, "Mg": {"a": 0.103, "b": 0.114, "c": 0.131}, "Sb": {"a": 0.092, "b": 0.104, "c": 0.126}}}, "ground_state": {"method": "r²SCAN+rVV10", "program": "dft", "energy_above_hull_meV_per_atom": 0, "magnetic_order": "none"}, "notes_on_the_results": {"notes": ["The zone's boundary is listed only where a wave doubles the cell. The softest mode there has 50% of its kinetic energy on Ba and 38% on Sb. Ba moves furthest."]}, "run_times": {"this_property": ["r²SCAN+rVV10 single point, 81 runs: from 16 s (10 atoms, 192 k-points) to 65 s (20 atoms, 96 k-points) on 16 vCPUs (AMD EPYC), summing to 57 min.", "r²SCAN DFPT permittivity and Born charges with their ground state (10 atoms, 80 k-points, further k-points of its own for the field's response): 88 s on 16 vCPUs (AMD EPYC).", "phonopy, phonon spectrum and thermal properties from given force constants (10 atoms): 3 s on 4 vCPUs (AMD EPYC).", "phonopy, phonon density of states from given force constants (10 atoms): 2 s on 4 vCPUs (AMD EPYC).", "phonopy, phonon dispersion from given force constants (10 atoms): 2 s on 4 vCPUs (AMD EPYC).", "Together these used 16 vCPU-hours."]}}